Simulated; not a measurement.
{"material": "amorphous Ba₂Ga₂O₅ on GaN", "family": "amorphous insulators on GaN and silicon carbide", "design": {"channel": "GaN", "host": "Ga", "guest": "Ba", "share": 0.5, "nitrogen": 0}, "what": "one periodic stack of amorphous Ba₂Ga₂O₅ and GaN(0001), with two interfaces", "formula": "Ba24Ga144H18N120O69", "method": "Quenched from the melt with the learned potential PET-MAD, and partly relaxed in r²SCAN with the channel's inner planes held. The barriers use this stack's line-up, HSE06 edges for the channel, and dielectric-dependent PBE0 edges for the vibrating glass. The channel is two mirrored halves, whose backs are capped with hydrogen and face each other across a gap.", "check_against_measurements": {"summary": "Barriers for holes were compared with 18 photoemission values from three groups, mostly of simple oxides on GaN. A change of insulator within one group's values was 0.63 eV off, against 1.03 eV for predicting no change, but among the metal oxides alone it was hardly better than predicting no change. Barriers for electrons failed the same check (1.6 eV off, no better than no change), and oxynitrides, the interface's own dipole and the other properties are unchecked.", "properties": {"barrier for holes": {"bar": "missed, with an error in a change of 0.63 eV, where 0.5 was allowed and predicting no change gives 1.03", "least_change_taken_as_resolved": "0.65 eV"}}, "failed": {"barrier for electrons": "an error in a change of 1.63 eV, against a bar of 0.50 and 1.60 for predicting no change"}}, "known_limit": "Against 12 measured cases on GaN and SiC, ten of this method's conduction edges were within about 0.8 eV, as often high as low. MgO's was about 3 eV too low, and that of an oxide of Al and Ti 1.5 eV too high. So a change in the barrier for electrons between insulators was no better than predicting none.", "caveats": ["By our own rule, a cell is partly crystallised if its cations' strongest Bragg peak is over half a perfect crystal's. Glassy ones have 0.15 to 0.4 of it, and some lie between.", "The hybrid's gaps of these glasses can miss those of real films by about 2 eV either way. Silica's is 9.9 eV against a measured 8.9 (Afanas'ev and Stesmans, 2000), and MgO's barriers on GaN are 2.3 eV for holes and 0.1 for electrons, against a measured 1.2 and 2.8 (Supardan and colleagues, 2019)."], "against_photoemission": "This very pair wasn't compared. In the check's Ga₂O₃ on GaN, the insulator's conduction edge over the channel's valence edge is 0.38 eV below one group's measured value, and the barrier for holes is within 0.1 eV of one group's measured value. This design may miss by another amount.", "quench_ps": 13.8, "partly_crystallised": false, "strongest_bragg_peak_of_the_cations": 0.161, "barriers_ev": {"electrons": 1.444, "holes": 0.521}, "r2scan_gap_at_one_k_point_ev": 1.632, "largest_force_left_ev_angstrom": 0.063, "structure_from_learned_potential": {"lattice_angstrom": [[9.567, 5.524, 0.0], [-9.567, 5.524, 0.0], [0.0, 0.0, 50.472]], "sites_fractional": [["Ga", 0.9881, 0.4826, 0.5508], ["Ga", 0.1692, 0.8327, 0.5567], ["Ga", 0.0069, 0.0077, 0.5568], ["Ga", 0.1635, 0.3321, 0.5579], ["Ga", 0.3344, 0.6642, 0.5568], ["Ga", 0.3427, 0.1672, 0.5559], ["Ga", 0.5044, 0.5012, 0.5573], ["Ga", 0.6718, 0.8373, 0.5577], ["Ga", 0.5023, 0.9957, 0.5573], ["Ga", 0.6855, 0.3348, 0.5557], ["Ga", 0.8422, 0.6779, 0.5577], ["Ga", 0.8361, 0.1868, 0.5519], ["N", 0.1617, 0.6591, 0.5448], ["N", 0.3365, 0.996, 0.5435], ["N", 0.1755, 0.1716, 0.5442], ["N", 0.3347, 0.4971, 0.5444], ["N", 0.502, 0.8303, 0.5435], ["N", 0.5133, 0.3374, 0.5445], ["N", 0.672, 0.6708, 0.5447], ["N", 0.8372, 0.011, 0.5452], ["N", 0.6588, 0.1604, 0.5415], ["N", 0.8358, 0.5112, 0.5424], ["N", 0.0056, 0.8404, 0.5434], ["N", 0.0089, 0.333, 0.5391], ["Ga", 0.1673, 0.6668, 0.5049], ["Ga", 0.3341, 0.9995, 0.5049], ["Ga", 0.1678, 0.1677, 0.5053], ["Ga", 0.3331, 0.4993, 0.5054], ["Ga", 0.5008, 0.8333, 0.505], ["Ga", 0.5018, 0.3342, 0.5052], ["Ga", 0.6673, 0.667, 0.5054], ["Ga", 0.8337, 0.0006, 0.5052], ["Ga", 0.6642, 0.1653, 0.5035], ["Ga", 0.8323, 0.502, 0.5038], ["Ga", 0.0007, 0.834, 0.5049], ["Ga", 0.002, 0.333, 0.502], ["N", 0.0, 0.5, 0.4918], ["N", 0.1667, 0.8333, 0.4918], ["N", 0.0, 0.0, 0.4918], ["N", 0.1667, 0.3333, 0.4918], ["N", 0.3333, 0.6667, 0.4918], ["N", 0.3333, 0.1667, 0.4918], ["N", 0.5, 0.5, 0.4918], ["N", 0.6667, 0.8333, 0.4918], ["N", 0.5, 0.0, 0.4918], ["N", 0.6667, 0.3333, 0.4918], ["N", 0.8333, 0.6667, 0.4918], ["N", 0.8333, 0.1667, 0.4918], ["Ga", 0.0, 0.5, 0.453], ["Ga", 0.1667, 0.8333, 0.453], ["Ga", 0.0, 0.0, 0.453], ["Ga", 0.1667, 0.3333, 0.453], ["Ga", 0.3333, 0.6667, 0.453], ["Ga", 0.3333, 0.1667, 0.453], ["Ga", 0.5, 0.5, 0.453], ["Ga", 0.6667, 0.8333, 0.453], ["Ga", 0.5, 0.0, 0.453], ["Ga", 0.6667, 0.3333, 0.453], ["Ga", 0.8333, 0.6667, 0.453], ["Ga", 0.8333, 0.1667, 0.453], ["N", 0.1667, 0.6667, 0.4403], ["N", 0.3333, 1.0, 0.4403], ["N", 0.1667, 0.1667, 0.4403], ["N", 0.3333, 0.5, 0.4403], ["N", 0.5, 0.8333, 0.4403], ["N", 0.5, 0.3333, 0.4403], ["N", 0.6667, 0.6667, 0.4403], ["N", 0.8333, 1.0, 0.4403], ["N", 0.6667, 0.1667, 0.4403], ["N", 0.8333, 0.5, 0.4403], ["N", 0.0, 0.8333, 0.4403], ["N", 1.0, 0.3333, 0.4403], ["Ga", 0.1667, 0.6667, 0.4015], ["Ga", 0.3333, 1.0, 0.4015], ["Ga", 0.1667, 0.1667, 0.4015], ["Ga", 0.3333, 0.5, 0.4015], ["Ga", 0.5, 0.8333, 0.4015], ["Ga", 0.5, 0.3333, 0.4015], ["Ga", 0.6667, 0.6667, 0.4015], ["Ga", 0.8333, 1.0, 0.4015], ["Ga", 0.6667, 0.1667, 0.4015], ["Ga", 0.8333, 0.5, 0.4015], ["Ga", 0.0, 0.8333, 0.4015], ["Ga", 1.0, 0.3333, 0.4015], ["N", 0.0, 0.5, 0.3889], ["N", 0.1667, 0.8333, 0.3889], ["N", 0.0, 0.0, 0.3889], ["N", 0.1667, 0.3333, 0.3889], ["N", 0.3333, 0.6667, 0.3889], ["N", 0.3333, 0.1667, 0.3889], ["N", 0.5, 0.5, 0.3889], ["N", 0.6667, 0.8333, 0.3889], ["N", 0.5, 0.0, 0.3889], ["N", 0.6667, 0.3333, 0.3889], ["N", 0.8333, 0.6667, 0.3889], ["N", 0.8333, 0.1667, 0.3889], ["Ga", 0.0, 0.5, 0.3501], ["Ga", 0.1667, 0.8333, 0.3501], ["Ga", 0.0, 0.0, 0.3501], ["Ga", 0.1667, 0.3333, 0.3501], ["Ga", 0.3333, 0.6667, 0.3501], ["Ga", 0.3333, 0.1667, 0.3501], ["Ga", 0.5, 0.5, 0.3501], ["Ga", 0.6667, 0.8333, 0.3501], ["Ga", 0.5, 0.0, 0.3501], ["Ga", 0.6667, 0.3333, 0.3501], ["Ga", 0.8333, 0.6667, 0.3501], ["Ga", 0.8333, 0.1667, 0.3501], ["N", 0.1667, 0.6667, 0.3374], ["N", 0.3333, 1.0, 0.3374], ["N", 0.1667, 0.1667, 0.3374], ["N", 0.3333, 0.5, 0.3374], ["N", 0.5, 0.8333, 0.3374], ["N", 0.5, 0.3333, 0.3374], ["N", 0.6667, 0.6667, 0.3374], ["N", 0.8333, 1.0, 0.3374], ["N", 0.6667, 0.1667, 0.3374], ["N", 0.8333, 0.5, 0.3374], ["N", 0.0, 0.8333, 0.3374], ["N", 1.0, 0.3333, 0.3374], ["H", 0.3333, 1.0, 0.3172], ["H", 0.1667, 0.1667, 0.3172], ["H", 0.3333, 0.5, 0.3172], ["H", 0.5, 0.8333, 0.3172], ["H", 0.6667, 0.6667, 0.3172], ["H", 0.6667, 0.1667, 0.3172], ["H", 0.8333, 0.5, 0.3172], ["H", 0.0, 0.8333, 0.3172], ["H", 1.0, 0.3333, 0.3172], ["Ga", 0.0016, 0.4985, 0.0006], ["Ga", 0.1617, 0.8277, 0.9987], ["Ga", 0.9971, 0.9987, 0.0068], ["Ga", 0.1618, 0.3322, 0.9986], ["Ga", 0.3318, 0.6659, 0.9983], ["Ga", 0.3256, 0.155, 0.9975], ["Ga", 0.4938, 0.4959, 0.9997], ["Ga", 0.6635, 0.8306, 0.0008], ["Ga", 0.4965, 0.0002, 0.9985], ["Ga", 0.6618, 0.3277, 0.0089], ["Ga", 0.8222, 0.6616, 0.9994], ["Ga", 0.8317, 0.1677, 0.0019], ["N", 0.1647, 0.6651, 0.0131], ["N", 0.3272, 0.9935, 0.0123], ["N", 0.166, 0.1663, 0.0123], ["N", 0.3283, 0.4968, 0.0121], ["N", 0.4981, 0.8347, 0.012], ["N", 0.4916, 0.3256, 0.0121], ["N", 0.6592, 0.6616, 0.0138], ["N", 0.8305, 0.9991, 0.0136], ["N", 0.6626, 0.1619, 0.0146], ["N", 0.8316, 0.498, 0.0125], ["N", 0.9931, 0.8282, 0.0121], ["N", 0.9993, 0.3329, 0.0139], ["Ga", 0.1676, 0.6669, 0.0513], ["Ga", 0.3329, 0.9991, 0.0508], ["Ga", 0.1687, 0.169, 0.0517], ["Ga", 0.3323, 0.5003, 0.0507], ["Ga", 0.4988, 0.8331, 0.0508], ["Ga", 0.4962, 0.3327, 0.0519], ["Ga", 0.6656, 0.666, 0.0517], ["Ga", 0.8314, 0.9994, 0.0525], ["Ga", 0.6657, 0.1634, 0.0529], ["Ga", 0.8359, 0.5021, 0.0521], ["Ga", 0.9999, 0.8311, 0.0517], ["Ga", 0.0009, 0.3339, 0.0518], ["N", 0.0, 0.5, 0.0641], ["N", 0.1667, 0.8333, 0.0641], ["N", 0.0, 0.0, 0.0641], ["N", 0.1667, 0.3333, 0.0641], ["N", 0.3333, 0.6667, 0.0641], ["N", 0.3333, 0.1667, 0.0641], ["N", 0.5, 0.5, 0.0641], ["N", 0.6667, 0.8333, 0.0641], ["N", 0.5, 0.0, 0.0641], ["N", 0.6667, 0.3333, 0.0641], ["N", 0.8333, 0.6667, 0.0641], ["N", 0.8333, 0.1667, 0.0641], ["Ga", 0.0, 0.5, 0.1029], ["Ga", 0.1667, 0.8333, 0.1029], ["Ga", 0.0, 0.0, 0.1029], ["Ga", 0.1667, 0.3333, 0.1029], ["Ga", 0.3333, 0.6667, 0.1029], ["Ga", 0.3333, 0.1667, 0.1029], ["Ga", 0.5, 0.5, 0.1029], ["Ga", 0.6667, 0.8333, 0.1029], ["Ga", 0.5, 0.0, 0.1029], ["Ga", 0.6667, 0.3333, 0.1029], ["Ga", 0.8333, 0.6667, 0.1029], ["Ga", 0.8333, 0.1667, 0.1029], ["N", 0.1667, 0.6667, 0.1156], ["N", 0.3333, 1.0, 0.1156], ["N", 0.1667, 0.1667, 0.1156], ["N", 0.3333, 0.5, 0.1156], ["N", 0.5, 0.8333, 0.1156], ["N", 0.5, 0.3333, 0.1156], ["N", 0.6667, 0.6667, 0.1156], ["N", 0.8333, 1.0, 0.1156], ["N", 0.6667, 0.1667, 0.1156], ["N", 0.8333, 0.5, 0.1156], ["N", 0.0, 0.8333, 0.1156], ["N", 1.0, 0.3333, 0.1156], ["Ga", 0.1667, 0.6667, 0.1544], ["Ga", 0.3333, 1.0, 0.1544], ["Ga", 0.1667, 0.1667, 0.1544], ["Ga", 0.3333, 0.5, 0.1544], ["Ga", 0.5, 0.8333, 0.1544], ["Ga", 0.5, 0.3333, 0.1544], ["Ga", 0.6667, 0.6667, 0.1544], ["Ga", 0.8333, 1.0, 0.1544], ["Ga", 0.6667, 0.1667, 0.1544], ["Ga", 0.8333, 0.5, 0.1544], ["Ga", 0.0, 0.8333, 0.1544], ["Ga", 1.0, 0.3333, 0.1544], ["N", 0.0, 0.5, 0.1671], ["N", 0.1667, 0.8333, 0.1671], ["N", 0.0, 0.0, 0.1671], ["N", 0.1667, 0.3333, 0.1671], ["N", 0.3333, 0.6667, 0.1671], ["N", 0.3333, 0.1667, 0.1671], ["N", 0.5, 0.5, 0.1671], ["N", 0.6667, 0.8333, 0.1671], ["N", 0.5, 0.0, 0.1671], ["N", 0.6667, 0.3333, 0.1671], ["N", 0.8333, 0.6667, 0.1671], ["N", 0.8333, 0.1667, 0.1671], ["Ga", 0.0, 0.5, 0.2058], ["Ga", 0.1667, 0.8333, 0.2058], ["Ga", 0.0, 0.0, 0.2058], ["Ga", 0.1667, 0.3333, 0.2058], ["Ga", 0.3333, 0.6667, 0.2058], ["Ga", 0.3333, 0.1667, 0.2058], ["Ga", 0.5, 0.5, 0.2058], ["Ga", 0.6667, 0.8333, 0.2058], ["Ga", 0.5, 0.0, 0.2058], ["Ga", 0.6667, 0.3333, 0.2058], ["Ga", 0.8333, 0.6667, 0.2058], ["Ga", 0.8333, 0.1667, 0.2058], ["N", 0.1667, 0.6667, 0.2185], ["N", 0.3333, 1.0, 0.2185], ["N", 0.1667, 0.1667, 0.2185], ["N", 0.3333, 0.5, 0.2185], ["N", 0.5, 0.8333, 0.2185], ["N", 0.5, 0.3333, 0.2185], ["N", 0.6667, 0.6667, 0.2185], ["N", 0.8333, 1.0, 0.2185], ["N", 0.6667, 0.1667, 0.2185], ["N", 0.8333, 0.5, 0.2185], ["N", 0.0, 0.8333, 0.2185], ["N", 1.0, 0.3333, 0.2185], ["H", 0.3333, 1.0, 0.2387], ["H", 0.1667, 0.1667, 0.2387], ["H", 0.3333, 0.5, 0.2387], ["H", 0.5, 0.8333, 0.2387], ["H", 0.6667, 0.6667, 0.2387], ["H", 0.6667, 0.1667, 0.2387], ["H", 0.8333, 0.5, 0.2387], ["H", 0.0, 0.8333, 0.2387], ["H", 1.0, 0.3333, 0.2387], ["O", 0.2863, 0.7952, 0.8628], ["Ga", 0.4707, 0.3276, 0.6106], ["Ga", 0.6926, 0.9338, 0.848], ["Ga", 0.2397, 0.7753, 0.7402], ["Ba", 0.0796, 0.7351, 0.6807], ["O", 0.8799, 0.6973, 0.5944], ["O", 0.608, 0.9769, 0.8205], ["O", 0.4875, 0.2258, 0.9189], ["Ga", 0.9873, 0.1989, 0.8283], ["O", 0.907, 0.3537, 0.6983], ["O", 0.1412, 0.3236, 0.7229], ["Ba", 0.586, 0.1277, 0.7178], ["Ga", 0.216, 0.8209, 0.8935], ["O", 0.1051, 0.8949, 0.8865], ["Ga", 0.0999, 0.9576, 0.7462], ["Ba", 0.2851, 0.4702, 0.6242], ["Ba", 0.8026, 0.8411, 0.7045], ["O", 0.6516, 0.3802, 0.6187], ["O", 0.3642, 0.2942, 0.6401], ["Ga", 0.3978, 0.0691, 0.9408], ["O", 0.2046, 0.1504, 0.7556], ["O", 0.4909, 0.4922, 0.9635], ["O", 0.8074, 0.5355, 0.9081], ["O", 0.3647, 0.929, 0.9168], ["O", 0.6791, 0.2873, 0.838], ["Ba", 0.4104, 0.6751, 0.6876], ["O", 0.8612, 0.5658, 0.6549], ["O", 0.3254, 0.6736, 0.9625], ["O", 0.6205, 0.1771, 0.7802], ["O", 0.2088, 0.8899, 0.7623], ["O", 0.0053, 0.0051, 0.5933], ["Ga", 0.8969, 0.4656, 0.7246], ["O", 0.9188, 0.8732, 0.7602], ["Ba", 0.1313, 0.4188, 0.7712], ["O", 0.6208, 0.7385, 0.8483], ["O", 0.4176, 0.3025, 0.7114], ["O", 0.8565, 0.607, 0.8471], ["O", 0.88, 0.0153, 0.8388], ["Ga", 0.634, 0.6581, 0.9504], ["Ga", 0.7327, 0.3782, 0.6505], ["Ba", 0.7246, 0.3779, 0.9433], ["O", 0.6115, 0.2936, 0.6782], ["Ga", 0.5915, 0.4329, 0.6961], ["Ba", 0.7664, 0.9788, 0.772], ["Ba", 0.9552, 0.465, 0.8787], ["O", 0.5751, 0.7173, 0.7883], ["O", 0.6323, 0.9672, 0.8794], ["O", 0.14, 0.654, 0.9132], ["Ga", 0.7474, 0.4686, 0.8242], ["O", 0.2954, 0.1254, 0.9621], ["O", 0.6851, 0.8305, 0.9654], ["Ga", 0.9927, 0.3714, 0.6656], ["Ga", 0.8074, 0.3095, 0.7822], ["O", 0.6758, 0.8374, 0.5946], ["O", 0.7379, 0.4822, 0.7226], ["Ba", 0.6899, 0.647, 0.6303], ["O", 0.6025, 0.5896, 0.6823], ["O", 0.0618, 0.6275, 0.7295], ["O", 0.4943, 0.4891, 0.5939], ["Ga", 0.9856, 0.3206, 0.9491], ["Ba", 0.1993, 0.1435, 0.6747], ["Ga", 0.245, 0.3882, 0.8468], ["Ba", 0.4854, 0.0916, 0.8737], ["Ga", 0.9619, 0.221, 0.7091], ["O", 0.7823, 0.6314, 0.9643], ["O", 0.3541, 0.855, 0.7113], ["O", 0.0078, 0.2115, 0.6723], ["O", 0.3785, 0.167, 0.5912], ["O", 0.8399, 0.3315, 0.5775], ["O", 0.3438, 0.5466, 0.8253], ["Ga", 0.1706, 0.6667, 0.9489], ["Ba", 0.8678, 0.1178, 0.6136], ["O", 0.3848, 0.4565, 0.7587], ["O", 0.3983, 0.0578, 0.8237], ["O", 0.3435, 0.6791, 0.593], ["O", 0.9019, 0.2913, 0.9177], ["O", 0.9073, 0.2316, 0.7986], ["Ga", 0.5846, 0.1296, 0.8156], ["Ba", 0.6326, 0.5313, 0.8775], ["O", 0.1315, 0.7977, 0.9633], ["O", 0.3127, 0.6863, 0.7627], ["O", 0.8807, 0.3348, 0.7493], ["O", 0.1465, 0.5384, 0.659], ["Ba", 0.37, 0.234, 0.7951], ["O", 0.5912, 0.7494, 0.7333], ["Ga", 0.2934, 0.3072, 0.7344], ["O", 0.1363, 0.3129, 0.9626], ["Ba", 0.9423, 0.7778, 0.9253], ["O", 0.8076, 0.0667, 0.7208], ["O", 0.6322, 0.6919, 0.9157], ["O", 0.0712, 0.9337, 0.71], ["Ba", 0.0186, 0.8744, 0.8404], ["O", 0.1715, 0.2264, 0.8242], ["Ba", 0.4244, 0.6951, 0.8868], ["Ga", 0.5335, 0.6201, 0.8195], ["Ga", 0.4608, 0.6524, 0.7579], ["O", 0.0887, 0.9041, 0.6423], ["O", 0.3438, 0.42, 0.8775], ["Ba", 0.742, 0.6163, 0.7652], ["O", 0.0614, 0.3519, 0.8503], ["O", 0.588, 0.4853, 0.8164], ["O", 0.1016, 0.3251, 0.5919], ["O", 0.8379, 0.4799, 0.7931], ["Ba", 0.9917, 0.5492, 0.612], ["Ba", 0.682, 0.0026, 0.9298], ["Ba", 0.3392, 0.8004, 0.8121], ["O", 0.5327, 0.9903, 0.5937], ["Ba", 0.3678, 0.0065, 0.6262], ["O", 0.4995, 0.7919, 0.6429], ["Ba", 0.3147, 0.3212, 0.9272], ["Ga", 0.5099, 0.8201, 0.6071], ["O", 0.0129, 0.4953, 0.9638], ["Ga", 0.035, 0.871, 0.6073], ["O", 0.522, 0.0574, 0.9642], ["O", 0.8289, 0.1849, 0.9669], ["O", 0.1713, 0.8365, 0.5934], ["O", 0.8506, 0.3082, 0.6412]]}, "structure_after_r2scan": {"lattice_angstrom": [[9.567, 5.524, 0.0], [-9.567, 5.524, 0.0], [0.0, 0.0, 50.472]], "sites_fractional": [["Ga", 0.9881, 0.4821, 0.5512], ["Ga", 0.1692, 0.833, 0.5564], ["Ga", 0.0072, 0.0072, 0.5563], ["Ga", 0.1644, 0.3324, 0.5577], ["Ga", 0.3348, 0.6642, 0.5565], ["Ga", 0.343, 0.1671, 0.5556], ["Ga", 0.5045, 0.5007, 0.5572], ["Ga", 0.6719, 0.8372, 0.5574], ["Ga", 0.5017, 0.9949, 0.5573], ["Ga", 0.6849, 0.3343, 0.5559], ["Ga", 0.842, 0.6769, 0.5574], ["Ga", 0.8362, 0.1859, 0.552], ["N", 0.1619, 0.6592, 0.5446], ["N", 0.3367, 0.9961, 0.5433], ["N", 0.1758, 0.1714, 0.544], ["N", 0.3354, 0.4974, 0.5442], ["N", 0.5024, 0.8306, 0.5433], ["N", 0.5133, 0.3375, 0.5442], ["N", 0.672, 0.6704, 0.5445], ["N", 0.8376, 0.0105, 0.5449], ["N", 0.659, 0.1604, 0.5417], ["N", 0.8355, 0.51, 0.5422], ["N", 0.0055, 0.8398, 0.5431], ["N", 0.0088, 0.3325, 0.5391], ["Ga", 0.167, 0.6666, 0.505], ["Ga", 0.3342, 0.9995, 0.5049], ["Ga", 0.168, 0.1679, 0.5052], ["Ga", 0.3331, 0.4992, 0.5054], ["Ga", 0.5006, 0.8333, 0.505], ["Ga", 0.5021, 0.3345, 0.5053], ["Ga", 0.6673, 0.667, 0.5055], ["Ga", 0.8337, 0.0008, 0.5052], ["Ga", 0.664, 0.1652, 0.5037], ["Ga", 0.8324, 0.5019, 0.5039], ["Ga", 0.0007, 0.834, 0.5048], ["Ga", 0.0021, 0.3331, 0.5021], ["N", 0.0, 0.5, 0.4918], ["N", 0.1667, 0.8333, 0.4918], ["N", 0.0, 0.0, 0.4918], ["N", 0.1667, 0.3333, 0.4918], ["N", 0.3333, 0.6667, 0.4918], ["N", 0.3333, 0.1667, 0.4918], ["N", 0.5, 0.5, 0.4918], ["N", 0.6667, 0.8333, 0.4918], ["N", 0.5, 0.0, 0.4918], ["N", 0.6667, 0.3333, 0.4918], ["N", 0.8333, 0.6667, 0.4918], ["N", 0.8333, 0.1667, 0.4918], ["Ga", 0.0, 0.5, 0.453], ["Ga", 0.1667, 0.8333, 0.453], ["Ga", 0.0, 0.0, 0.453], ["Ga", 0.1667, 0.3333, 0.453], ["Ga", 0.3333, 0.6667, 0.453], ["Ga", 0.3333, 0.1667, 0.453], ["Ga", 0.5, 0.5, 0.453], ["Ga", 0.6667, 0.8333, 0.453], ["Ga", 0.5, 0.0, 0.453], ["Ga", 0.6667, 0.3333, 0.453], ["Ga", 0.8333, 0.6667, 0.453], ["Ga", 0.8333, 0.1667, 0.453], ["N", 0.1667, 0.6667, 0.4403], ["N", 0.3333, 1.0, 0.4403], ["N", 0.1667, 0.1667, 0.4403], ["N", 0.3333, 0.5, 0.4403], ["N", 0.5, 0.8333, 0.4403], ["N", 0.5, 0.3333, 0.4403], ["N", 0.6667, 0.6667, 0.4403], ["N", 0.8333, 1.0, 0.4403], ["N", 0.6667, 0.1667, 0.4403], ["N", 0.8333, 0.5, 0.4403], ["N", 0.0, 0.8333, 0.4403], ["N", 1.0, 0.3333, 0.4403], ["Ga", 0.1667, 0.6667, 0.4015], ["Ga", 0.3333, 1.0, 0.4015], ["Ga", 0.1667, 0.1667, 0.4015], ["Ga", 0.3333, 0.5, 0.4015], ["Ga", 0.5, 0.8333, 0.4015], ["Ga", 0.5, 0.3333, 0.4015], ["Ga", 0.6667, 0.6667, 0.4015], ["Ga", 0.8333, 1.0, 0.4015], ["Ga", 0.6667, 0.1667, 0.4015], ["Ga", 0.8333, 0.5, 0.4015], ["Ga", 0.0, 0.8333, 0.4015], ["Ga", 1.0, 0.3333, 0.4015], ["N", 0.0, 0.5, 0.3889], ["N", 0.1667, 0.8333, 0.3889], ["N", 0.0, 0.0, 0.3889], ["N", 0.1667, 0.3333, 0.3889], ["N", 0.3333, 0.6667, 0.3889], ["N", 0.3333, 0.1667, 0.3889], ["N", 0.5, 0.5, 0.3889], ["N", 0.6667, 0.8333, 0.3889], ["N", 0.5, 0.0, 0.3889], ["N", 0.6667, 0.3333, 0.3889], ["N", 0.8333, 0.6667, 0.3889], ["N", 0.8333, 0.1667, 0.3889], ["Ga", 0.0, 0.5, 0.3501], ["Ga", 0.1667, 0.8333, 0.3501], ["Ga", 0.0, 0.0, 0.3501], ["Ga", 0.1667, 0.3333, 0.3501], ["Ga", 0.3333, 0.6667, 0.3501], ["Ga", 0.3333, 0.1667, 0.3501], ["Ga", 0.5, 0.5, 0.3501], ["Ga", 0.6667, 0.8333, 0.3501], ["Ga", 0.5, 0.0, 0.3501], ["Ga", 0.6667, 0.3333, 0.3501], ["Ga", 0.8333, 0.6667, 0.3501], ["Ga", 0.8333, 0.1667, 0.3501], ["N", 0.1667, 0.6667, 0.3374], ["N", 0.3333, 1.0, 0.3374], ["N", 0.1667, 0.1667, 0.3374], ["N", 0.3333, 0.5, 0.3374], ["N", 0.5, 0.8333, 0.3374], ["N", 0.5, 0.3333, 0.3374], ["N", 0.6667, 0.6667, 0.3374], ["N", 0.8333, 1.0, 0.3374], ["N", 0.6667, 0.1667, 0.3374], ["N", 0.8333, 0.5, 0.3374], ["N", 0.0, 0.8333, 0.3374], ["N", 1.0, 0.3333, 0.3374], ["H", 0.3333, 1.0, 0.3172], ["H", 0.1667, 0.1667, 0.3172], ["H", 0.3333, 0.5, 0.3172], ["H", 0.5, 0.8333, 0.3172], ["H", 0.6667, 0.6667, 0.3172], ["H", 0.6667, 0.1667, 0.3172], ["H", 0.8333, 0.5, 0.3172], ["H", 0.0, 0.8333, 0.3172], ["H", 1.0, 0.3333, 0.3172], ["Ga", 0.0019, 0.4999, 0.0003], ["Ga", 0.1616, 0.8293, 0.9985], ["Ga", 0.9974, 0.0002, 0.0064], ["Ga", 0.1616, 0.333, 0.9981], ["Ga", 0.3319, 0.6674, 0.9978], ["Ga", 0.3252, 0.1563, 0.9971], ["Ga", 0.4937, 0.4975, 0.9992], ["Ga", 0.664, 0.8329, 0.0004], ["Ga", 0.4966, 0.0025, 0.9982], ["Ga", 0.6618, 0.3285, 0.0079], ["Ga", 0.8222, 0.6631, 0.9991], ["Ga", 0.8316, 0.1689, 0.0014], ["N", 0.1651, 0.6665, 0.0129], ["N", 0.3273, 0.9953, 0.0121], ["N", 0.1663, 0.1678, 0.0121], ["N", 0.3282, 0.4982, 0.0118], ["N", 0.4978, 0.836, 0.0117], ["N", 0.492, 0.3274, 0.0118], ["N", 0.6592, 0.6633, 0.0135], ["N", 0.8309, 0.0008, 0.0135], ["N", 0.6629, 0.1629, 0.0145], ["N", 0.8317, 0.4995, 0.0123], ["N", 0.9932, 0.8296, 0.0121], ["N", 0.9995, 0.3341, 0.0136], ["Ga", 0.1677, 0.6671, 0.051], ["Ga", 0.3328, 0.9992, 0.0506], ["Ga", 0.1688, 0.1693, 0.0514], ["Ga", 0.3322, 0.5005, 0.0505], ["Ga", 0.4987, 0.8334, 0.0505], ["Ga", 0.4963, 0.3328, 0.0516], ["Ga", 0.6654, 0.6662, 0.0514], ["Ga", 0.8314, 0.9997, 0.0523], ["Ga", 0.6657, 0.1638, 0.0526], ["Ga", 0.8357, 0.502, 0.0518], ["Ga", 0.9998, 0.8313, 0.0516], ["Ga", 0.001, 0.3341, 0.0515], ["N", 0.0, 0.5, 0.0641], ["N", 0.1667, 0.8333, 0.0641], ["N", 0.0, 0.0, 0.0641], ["N", 0.1667, 0.3333, 0.0641], ["N", 0.3333, 0.6667, 0.0641], ["N", 0.3333, 0.1667, 0.0641], ["N", 0.5, 0.5, 0.0641], ["N", 0.6667, 0.8333, 0.0641], ["N", 0.5, 0.0, 0.0641], ["N", 0.6667, 0.3333, 0.0641], ["N", 0.8333, 0.6667, 0.0641], ["N", 0.8333, 0.1667, 0.0641], ["Ga", 0.0, 0.5, 0.1029], ["Ga", 0.1667, 0.8333, 0.1029], ["Ga", 0.0, 0.0, 0.1029], ["Ga", 0.1667, 0.3333, 0.1029], ["Ga", 0.3333, 0.6667, 0.1029], ["Ga", 0.3333, 0.1667, 0.1029], ["Ga", 0.5, 0.5, 0.1029], ["Ga", 0.6667, 0.8333, 0.1029], ["Ga", 0.5, 0.0, 0.1029], ["Ga", 0.6667, 0.3333, 0.1029], ["Ga", 0.8333, 0.6667, 0.1029], ["Ga", 0.8333, 0.1667, 0.1029], ["N", 0.1667, 0.6667, 0.1156], ["N", 0.3333, 1.0, 0.1156], ["N", 0.1667, 0.1667, 0.1156], ["N", 0.3333, 0.5, 0.1156], ["N", 0.5, 0.8333, 0.1156], ["N", 0.5, 0.3333, 0.1156], ["N", 0.6667, 0.6667, 0.1156], ["N", 0.8333, 1.0, 0.1156], ["N", 0.6667, 0.1667, 0.1156], ["N", 0.8333, 0.5, 0.1156], ["N", 0.0, 0.8333, 0.1156], ["N", 1.0, 0.3333, 0.1156], ["Ga", 0.1667, 0.6667, 0.1544], ["Ga", 0.3333, 1.0, 0.1544], ["Ga", 0.1667, 0.1667, 0.1544], ["Ga", 0.3333, 0.5, 0.1544], ["Ga", 0.5, 0.8333, 0.1544], ["Ga", 0.5, 0.3333, 0.1544], ["Ga", 0.6667, 0.6667, 0.1544], ["Ga", 0.8333, 1.0, 0.1544], ["Ga", 0.6667, 0.1667, 0.1544], ["Ga", 0.8333, 0.5, 0.1544], ["Ga", 0.0, 0.8333, 0.1544], ["Ga", 1.0, 0.3333, 0.1544], ["N", 0.0, 0.5, 0.1671], ["N", 0.1667, 0.8333, 0.1671], ["N", 0.0, 0.0, 0.1671], ["N", 0.1667, 0.3333, 0.1671], ["N", 0.3333, 0.6667, 0.1671], ["N", 0.3333, 0.1667, 0.1671], ["N", 0.5, 0.5, 0.1671], ["N", 0.6667, 0.8333, 0.1671], ["N", 0.5, 0.0, 0.1671], ["N", 0.6667, 0.3333, 0.1671], ["N", 0.8333, 0.6667, 0.1671], ["N", 0.8333, 0.1667, 0.1671], ["Ga", 0.0, 0.5, 0.2058], ["Ga", 0.1667, 0.8333, 0.2058], ["Ga", 0.0, 0.0, 0.2058], ["Ga", 0.1667, 0.3333, 0.2058], ["Ga", 0.3333, 0.6667, 0.2058], ["Ga", 0.3333, 0.1667, 0.2058], ["Ga", 0.5, 0.5, 0.2058], ["Ga", 0.6667, 0.8333, 0.2058], ["Ga", 0.5, 0.0, 0.2058], ["Ga", 0.6667, 0.3333, 0.2058], ["Ga", 0.8333, 0.6667, 0.2058], ["Ga", 0.8333, 0.1667, 0.2058], ["N", 0.1667, 0.6667, 0.2185], ["N", 0.3333, 1.0, 0.2185], ["N", 0.1667, 0.1667, 0.2185], ["N", 0.3333, 0.5, 0.2185], ["N", 0.5, 0.8333, 0.2185], ["N", 0.5, 0.3333, 0.2185], ["N", 0.6667, 0.6667, 0.2185], ["N", 0.8333, 1.0, 0.2185], ["N", 0.6667, 0.1667, 0.2185], ["N", 0.8333, 0.5, 0.2185], ["N", 0.0, 0.8333, 0.2185], ["N", 1.0, 0.3333, 0.2185], ["H", 0.3333, 1.0, 0.2387], ["H", 0.1667, 0.1667, 0.2387], ["H", 0.3333, 0.5, 0.2387], ["H", 0.5, 0.8333, 0.2387], ["H", 0.6667, 0.6667, 0.2387], ["H", 0.6667, 0.1667, 0.2387], ["H", 0.8333, 0.5, 0.2387], ["H", 0.0, 0.8333, 0.2387], ["H", 1.0, 0.3333, 0.2387], ["O", 0.2788, 0.7972, 0.8624], ["Ga", 0.4699, 0.3265, 0.6107], ["Ga", 0.6808, 0.9306, 0.8475], ["Ga", 0.242, 0.7733, 0.7397], ["Ba", 0.0835, 0.7353, 0.6802], ["O", 0.8788, 0.6946, 0.5939], ["O", 0.5991, 0.9751, 0.8197], ["O", 0.4902, 0.2312, 0.9182], ["Ga", 0.9804, 0.1955, 0.8294], ["O", 0.9079, 0.3507, 0.6986], ["O", 0.1439, 0.3184, 0.7233], ["Ba", 0.5909, 0.1263, 0.7186], ["Ga", 0.2173, 0.829, 0.8938], ["O", 0.1111, 0.9094, 0.8879], ["Ga", 0.1032, 0.9549, 0.7469], ["Ba", 0.2881, 0.4721, 0.6247], ["Ba", 0.8096, 0.8366, 0.706], ["O", 0.6495, 0.3759, 0.6189], ["O", 0.3578, 0.2874, 0.6394], ["Ga", 0.4001, 0.0749, 0.9403], ["O", 0.2119, 0.1469, 0.7565], ["O", 0.4914, 0.4958, 0.9629], ["O", 0.8084, 0.5427, 0.9076], ["O", 0.3701, 0.9358, 0.9162], ["O", 0.6769, 0.2883, 0.837], ["Ba", 0.4158, 0.6737, 0.6886], ["O", 0.8618, 0.5637, 0.6543], ["O", 0.324, 0.6746, 0.9619], ["O", 0.6246, 0.178, 0.7792], ["O", 0.204, 0.878, 0.763], ["O", 0.0057, 0.0035, 0.5927], ["Ga", 0.901, 0.4645, 0.725], ["O", 0.9193, 0.8718, 0.7595], ["Ba", 0.136, 0.4223, 0.7715], ["O", 0.6033, 0.735, 0.8481], ["O", 0.4197, 0.3021, 0.7116], ["O", 0.8619, 0.6159, 0.8464], ["O", 0.8691, 0.0109, 0.8392], ["Ga", 0.6344, 0.6626, 0.9501], ["Ga", 0.7326, 0.3756, 0.6506], ["Ba", 0.7263, 0.3848, 0.9427], ["O", 0.6123, 0.2909, 0.6784], ["Ga", 0.5949, 0.4309, 0.6967], ["Ba", 0.7664, 0.9781, 0.772], ["Ba", 0.9608, 0.4771, 0.8784], ["O", 0.5793, 0.7171, 0.788], ["O", 0.6243, 0.9672, 0.879], ["O", 0.1419, 0.6607, 0.9131], ["Ga", 0.752, 0.4724, 0.8243], ["O", 0.2959, 0.1292, 0.9615], ["O", 0.6857, 0.8353, 0.9649], ["Ga", 0.993, 0.3692, 0.666], ["Ga", 0.8116, 0.3089, 0.7827], ["O", 0.6768, 0.8388, 0.594], ["O", 0.7434, 0.4837, 0.7227], ["Ba", 0.6917, 0.6466, 0.6308], ["O", 0.6053, 0.5855, 0.6819], ["O", 0.0689, 0.6246, 0.7277], ["O", 0.4948, 0.4878, 0.5937], ["Ga", 0.9846, 0.3222, 0.9486], ["Ba", 0.2035, 0.1434, 0.676], ["Ga", 0.2391, 0.3866, 0.847], ["Ba", 0.4842, 0.0969, 0.8726], ["Ga", 0.9642, 0.219, 0.7096], ["O", 0.7832, 0.6364, 0.9639], ["O", 0.3568, 0.8563, 0.711], ["O", 0.0106, 0.2106, 0.6725], ["O", 0.3817, 0.1677, 0.5905], ["O", 0.8424, 0.3325, 0.5774], ["O", 0.3344, 0.5265, 0.8215], ["Ga", 0.1685, 0.6692, 0.9489], ["Ba", 0.8759, 0.1204, 0.6141], ["O", 0.3878, 0.4555, 0.7588], ["O", 0.3947, 0.0626, 0.8225], ["O", 0.3445, 0.677, 0.5927], ["O", 0.9035, 0.2975, 0.9171], ["O", 0.9105, 0.2289, 0.7984], ["Ga", 0.5805, 0.1305, 0.8144], ["Ba", 0.633, 0.5397, 0.8766], ["O", 0.1321, 0.8019, 0.963], ["O", 0.3165, 0.6867, 0.7622], ["O", 0.8871, 0.3357, 0.7498], ["O", 0.1445, 0.5365, 0.6582], ["Ba", 0.3665, 0.2477, 0.7973], ["O", 0.5905, 0.7448, 0.7328], ["Ga", 0.2965, 0.3038, 0.7352], ["O", 0.1346, 0.3122, 0.962], ["Ba", 0.9417, 0.785, 0.9253], ["O", 0.8095, 0.0631, 0.7207], ["O", 0.6331, 0.6979, 0.9154], ["O", 0.0788, 0.9326, 0.7104], ["Ba", 0.0267, 0.8916, 0.8415], ["O", 0.1619, 0.2126, 0.8275], ["Ba", 0.4192, 0.7007, 0.8884], ["Ga", 0.5277, 0.6177, 0.819], ["Ga", 0.4637, 0.6517, 0.7581], ["O", 0.0846, 0.9006, 0.6419], ["O", 0.3427, 0.4296, 0.8774], ["Ba", 0.7431, 0.6139, 0.7657], ["O", 0.0568, 0.3549, 0.8499], ["O", 0.5932, 0.4907, 0.8166], ["O", 0.1047, 0.328, 0.5917], ["O", 0.8431, 0.4802, 0.7934], ["Ba", 0.9935, 0.548, 0.6127], ["Ba", 0.6787, 0.0065, 0.9291], ["Ba", 0.3248, 0.8044, 0.8106], ["O", 0.5273, 0.986, 0.5937], ["Ba", 0.3653, 0.0089, 0.6261], ["O", 0.5027, 0.7806, 0.6424], ["Ba", 0.3153, 0.3255, 0.9265], ["Ga", 0.5105, 0.818, 0.6071], ["O", 0.0123, 0.4972, 0.9634], ["Ga", 0.0323, 0.8679, 0.6071], ["O", 0.5222, 0.0612, 0.9639], ["O", 0.8282, 0.1868, 0.9663], ["O", 0.1712, 0.838, 0.593], ["O", 0.8512, 0.3063, 0.6413]]}, "definitions": "The barrier for holes is the channel's valence edge less the insulator's, and that for electrons is the insulator's conduction edge less the channel's. By our own rule, the glass's valence edge passes over one filled level for every 20 anions, which in oxides usually puts it 0.2 to 0.7 eV under the highest, and with nitrogen can put it further. Its conduction edge passes over up to as many empty levels that are spread over fewer than ten atoms.", "run_times": ["r²SCAN and HSE06 on the channel's crystal (4 atoms): 11 s on 16 vCPUs (Intel Xeon).", "melt, quench and vibrations of the glass with PET-MAD, 6 runs (108 atoms): 1,733 to 1,853 s each on 4 vCPUs (AMD EPYC).", "r²SCAN relaxation of the glass in the DFT code, 6 runs (108 atoms): 305 to 753 s each on 16 vCPUs (AMD EPYC, Intel Xeon).", "levels of the glass in the DFT code, once with HSE06 and twice with dielectric-dependent PBE0, 6 runs (108 atoms): 420 to 962 s each on 16 vCPUs (AMD EPYC, Intel Xeon).", "melt and quench of the insulator on the channel with PET-MAD, 10 runs (285 atoms): 1,143 to 1,319 s each on 16 vCPUs (AMD EPYC).", "r²SCAN relaxation of the stack in the DFT code, 10 runs (375 atoms): 440 to 1,675 s each on 16 vCPUs (Intel Xeon)."]}